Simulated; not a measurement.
{"formula": "CaWF6", "space_group": "R-3", "property": "effective masses", "method": {"name": "r²SCAN+U without spin–orbit coupling or phonons, as the bare bands' conductivity masses, averaged over each edge's carriers at 300 K", "program": "The DFT code and BoltzTraP2 26.3.1"}, "notes": ["A carrier's mass is the harmonic mean over directions.", "The distance to the next band is the least at one k-point, among the states within 0.1 eV of the edge.", "A density-of-states mass is that of one band with both spins which would hold as many carriers.", "Spin–orbit coupling on its heavy atoms can change the masses markedly.", "The moments are held in their order, which a real crystal may have lost at 300 K. Another order, even of nearly the same energy, can halve or double a heavy mass.", "These masses can depend strongly on the U, and with the same U two codes differed by a quarter in one of our tests. Real carriers in such a crystal may hop as small polarons, which are left out.", "Coordinates of k are in the reciprocal axes of the conventional cell.", "The remaining notes are on the crystal's structure and ground state.", "The gap in r²SCAN+U may be too narrow, but a U on Mo or W can also open a gap in a crystal that is really a metal.", "The magnetic orders were compared without spin–orbit coupling, which is strong on W, and can change which is lowest.", "r²SCAN+U can choose the wrong magnetic order, or give one to a crystal that really has none."], "caution": "Some of these results are doubtful; see the notes after them.", "values": {"electron_mass_mₑ": 17, "electron_masses_by_direction_mₑ": {"in the ab plane": 25, "along c": 9.9}, "electron_density_of_states_mass_mₑ": 6.4, "effective_density_of_conduction_states_at_300_K_per_cm3": 4.1e+20, "conduction_bottom_at": "Γ", "distance_to_the_next_conduction_band_of_its_spin_eV": 2.19, "distance_to_the_conduction_bottom_of_the_other_spin_eV": 1.02, "hole_mass_mₑ": 19, "hole_masses_by_direction_mₑ": {"in the ab plane": 29, "along c": 11}, "hole_density_of_states_mass_mₑ": 15, "effective_density_of_valence_states_at_300_K_per_cm3": 1.5e+21, "valence_top_at": "zone-boundary point k = (0, 0, 1.5)", "distance_to_the_next_valence_band_of_its_spin_eV": 0.0, "distance_to_the_valence_top_of_the_other_spin_eV": "over 3"}, "structure": {"cell": {"a": 5.508, "c": 15.131}, "sites": [["Ca", "3a", 0, 0, 0], ["W", "3b", 0, 0, 0.5], ["F", "18f", 0.0263, 0.4051, 0.2453]], "relaxed_in": "r²SCAN+U (U = 3 eV on W)", "starting_structure": "a calculated one from the Materials Project"}, "ground_state": {"method": "r²SCAN+U", "program": "dft", "energy_above_hull_meV_per_atom": 0, "magnetic_order": "ferromagnetic", "kind_of_order_is_decided_in_this_method": false}, "notes_on_the_results": {"notes": ["Holes, whose edge lies at the zone-boundary point k = (0, 0, 1.5): 28.7 mₑ in the ab plane and 11.3 along c, with a harmonic mean of 19.0. Their density-of-states mass, that of one band with both spins which would hold as many carriers as all their valleys do, is 15.0 mₑ. Two bands of one spin meet at the edge. The other spin's edge lies about 3.92 eV lower.", "The remaining notes are on the crystal's structure and ground state.", "The magnetic order is undecided, since the lowest states are too close to rank with confidence.", "The gap depends on the order: in r²SCAN+U and on the same k-points, another state, with opposed spins and no net moment, has a gap that is 0.13 eV wider."], "on_the_method": {"known_error": "We have no test on magnets or on bands as narrow as its electrons' and holes', whose masses depend strongly on the functional and the U, and whose real carriers often hop as small polarons."}}, "run_times": {"this_property": ["r²SCAN+U single point with band energies, 4 runs (8 atoms, 392 k-points, spin-polarised): from 9 s (bands at 74 k-points) to 20 s (bands at 320 k-points) on 16 vCPUs (AMD EPYC), summing to 58 s.", "BoltzTraP2, band interpolation and Boltzmann transport (8 atoms, 3 bands, 277 irreducible k-points): 4 s on 4 vCPUs (AMD EPYC).", "Together these used 16 vCPU-minutes."]}}